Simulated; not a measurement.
{"formula": "C12H12N4O4Zn", "space_group": "P-1", "property": "spin–orbit splittings at the band edges", "method": {"name": "r²SCAN with spin–orbit coupling", "program": "dft", "known_error": "In our tests on 11 semiconductors with no atom heavier than tellurium, r²SCAN's split-off energies were typically 5% under the measured ones (in Carrier and Wei, arXiv:cond-mat/0403409), while its gaps are usually too narrow, and its spin splittings have had only one test against measurement (Sakano et al., arXiv:1205.3005)."}, "notes": ["The bands, and so the gap, were made self-consistent with spin–orbit coupling, with no atom moved.", "The crystal has an inversion, which with time reversal keeps every level twofold, so no band's spins are split.", "Coordinates of k are in the reciprocal axes of the conventional cell.", "The remaining notes are on the crystal's structure and ground state.", "The gap in r²SCAN+rVV10 is typically 20 to 30% too narrow, by our tests."], "structure": {"cell": {"a": 6.805, "b": 7.077, "c": 13.75, "alpha": 99.54, "beta": 91.65, "gamma": 93.16}, "sites": [["Zn", "2i", 0.2299, 0.3266, 0.2518], ["C", "2i", 0.0135, 0.9797, 0.6721], ["C", "2i", 0.0735, 0.6711, 0.6006], ["C", "2i", 0.1472, 0.0565, 0.6132], ["C", "2i", 0.2075, 0.7368, 0.5385], ["C", "2i", 0.2339, 0.9844, 0.0963], ["C", "2i", 0.246, 0.9339, 0.5438], ["C", "2i", 0.3018, 0.8211, 0.0413], ["C", "2i", 0.3948, 0.0083, 0.4793], ["C", "2i", 0.4027, 0.124, 0.8579], ["C", "2i", 0.4288, 0.4106, 0.9938], ["C", "2i", 0.4883, 0.7634, 0.0639], ["C", "2i", 0.48, 0.9618, 0.8068], ["O", "2i", 0.0343, 0.3885, 0.1314], ["O", "2i", 0.1077, 0.6006, 0.2542], ["O", "2i", 0.4246, 0.4329, 0.3664], ["O", "2i", 0.4591, 0.492, 0.7634], ["N", "2i", 0.0132, 0.5577, 0.1727], ["N", "2i", 0.0236, 0.2101, 0.3337], ["N", "2i", 0.3403, 0.0924, 0.1711], ["N", "2i", 0.4395, 0.4758, 0.6728], ["H", "2i", 0.0678, 0.927, 0.2751], ["H", "2i", 0.0415, 0.5191, 0.5994], ["H", "2i", 0.0897, 0.0336, 0.0811], ["H", "2i", 0.1743, 0.2108, 0.622], ["H", "2i", 0.208, 0.74, 0.982], ["H", "2i", 0.2839, 0.6347, 0.4875], ["H", "2i", 0.2591, 0.1658, 0.8364], ["H", "2i", 0.29, 0.4366, 0.9579], ["H", "2i", 0.3731, 0.1583, 0.474], ["H", "2i", 0.3791, 0.9239, 0.4048], ["H", "2i", 0.3986, 0.8709, 0.7459], ["H", "2i", 0.395, 0.3806, 0.0672]], "relaxed_in": "r²SCAN+rVV10", "starting_structure": "a measured one from the Crystallography Open Database"}, "values": {"r²SCAN_gap_without_the_coupling_eV": 3.04, "r²SCAN_gap_with_the_coupling_eV": 3.04, "valence_top_at": "zone-boundary point k = (0.5, −0.5, 0.5)", "conduction_bottom_at": "zone-boundary point k = (0, 0.5, −0.5)", "valence_spin_splitting_meV": 0, "valence_spin_splitting_coefficient_α_eV_Å": 0, "conduction_spin_splitting_meV": 0, "conduction_spin_splitting_coefficient_α_eV_Å": 0}, "ground_state": {"method": "r²SCAN+rVV10", "program": "dft", "energy_above_hull_meV_per_atom": 365, "magnetic_order": "none"}, "notes_on_the_results": {"notes": ["Without the coupling, neither edge is a threefold level that lies clear of the other bands, so no split-off energy is given."]}, "run_times": {"this_property": ["r²SCAN single point, 2 runs (66 atoms): 13 s (18 k-points) and 27 s (64 k-points) on 16 vCPUs (AMD EPYC).", "r²SCAN single point with band energies, 3 runs (66 atoms, 18 k-points): from 14 s (bands at 15 k-points) to 31 s (bands at 72 k-points) on 16 vCPUs (AMD EPYC), summing to 60 s.", "r²SCAN+SOC single point with band energies (66 atoms, 18 k-points, with a search for the band edges over many further k-points): 41 s on 16 vCPUs (AMD EPYC).", "Together these used 38 vCPU-minutes."]}}